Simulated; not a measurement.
{"formula": "Ni2Pd3Cu3", "space_group": "Immm", "property": "relaxed structure and formation energy", "method": {"name": "r²SCAN", "program": "dft", "known_error": "On magnetic metals in our tests, it missed measured formation enthalpies by 0.08 eV per atom and volumes by 2% on average. Its competing phases and elements may have used any of our builds. Put on one zero, their energies agreed within 0.13 meV per atom in nine of ten, but about one magnetic run in fifty ended in another state."}, "notes": ["A learned potential took the relaxation's first steps, and DFT finished it. No distortion of lower symmetry was looked for, except any that an order of spins or orbitals brings, so the crystal may be unstable against one.", "The hull is built from a list of measured and predicted phases of these elements, in the same method. Most of those were relaxed by a learned potential and then loosely by DFT, which in a few left the potential's cell as it was.", "In our tests the cohesive energies of 22 transition metals missed by 0.4 eV per atom on average, and a compound carries its elements' errors in proportion.", "The states at the Fermi level are averaged over about 0.1 eV.", "A label such as Pd1 counts that element's sites, in the structure's order.", "The formation energy is relative to ferromagnetic fcc Ni, fcc Pd (ferromagnetic in r²SCAN, unlike the real metal; the moments lower that metal by about 10 meV per Pd atom) and fcc Cu.", "Our list of phases has no other structure of this formula, so none was compared.", "r²SCAN can give a metal moments that are too large, or that the real one lacks, and can choose the wrong order."], "values": {"formation_energy_eV_per_atom": -0.026, "energy_above_hull_meV_per_atom": 66, "cohesive_energy_eV_per_atom": 4.19, "band_gap_eV": 0.0, "states_at_fermi_level_per_eV_per_atom": 0.74, "unenhanced_sommerfeld_coefficient_mJ_per_K2_per_mol_of_atoms": 1.75, "density_g_per_cm3": 10.3, "volume_Å3_per_atom": 12.65, "magnetic_order": "ferromagnetic", "kind_of_order_is_decided_in_this_method": true, "net_moment_μB_per_formula_unit": 1.93, "dimensions_of_bonding": 3, "is_polar": false, "nearest_neighbours_Å": {"Ni–Cu": 2.52, "Ni–Pd": 2.52, "Pd–Cu": 2.6}, "neighbours": {"Ni": "4 Cu (2 at 2.52 and 2 at 2.62 Å), 4 Pd (2 at 2.52 and 2 at 2.60 Å) and 4 Ni at 2.60 Å [cuboctahedron]", "Pd1": "8 Cu (4 at 2.60 and 4 at 2.65 Å) and 4 Pd at 2.74 Å [cuboctahedron]", "Pd2": "4 Ni (2 at 2.52 and 2 at 2.60 Å), 6 Cu (4 at 2.60 and 2 at 2.65 Å) and 2 Pd at 2.74 Å [cuboctahedron]", "Cu1": "8 Pd (4 at 2.60 and 4 at 2.65 Å) and 4 Cu at 2.73 Å [cuboctahedron]", "Cu2": "4 Ni (2 at 2.52 and 2 at 2.62 Å), 6 Pd (4 at 2.60 and 2 at 2.65 Å) and 2 Cu at 2.73 Å [cuboctahedron]"}, "lowest_mixture_of_other_formulas": [{"formula": "PdCu", "space_group": "Pm-3m", "share_of_atoms": 0.75, "formation_energy_eV_per_atom": -0.124, "structure_is_from": "the Materials Project"}, {"formula": "Ni", "share_of_atoms": 0.25}], "energy_above_that_mixture_meV_per_atom": 66}, "structure": {"cell": {"a": 3.543, "b": 3.794, "c": 15.052}, "sites": [["Ni", "4i", 0, 0, 0.2496], ["Pd", "2a", 0, 0, 0], ["Pd", "4j", 0.5, 0, 0.369], ["Cu", "2c", 0.5, 0.5, 0], ["Cu", "4j", 0.5, 0, 0.1307]], "relaxed_in": "r²SCAN", "before_relaxation": {"source": "a calculated one from the Alexandria database", "space_group": "Immm", "cell": {"a": 3.594, "b": 3.824, "c": 15.251}, "sites": [["Ni", "4i", 0, 0, 0.2491], ["Pd", "2a", 0, 0, 0], ["Pd", "4j", 0.5, 0, 0.3691], ["Cu", "2c", 0.5, 0.5, 0], ["Cu", "4j", 0.5, 0, 0.1305]]}}, "run_times": {"relaxation_and_ground_state": ["The learned potential PET-OMat, first guess at the structure, which DFT may not use (8 atoms): 7 s on 4 vCPUs (Intel Xeon).", "r²SCAN single point, 5 runs (8 atoms): from 15 s (100 k-points, spin-polarised) to 52 s (512 k-points, spin-polarised, light settings) on 4 vCPUs (AMD EPYC), summing to 2.3 min.", "r²SCAN single point, 13 runs (spin-polarised): from 20 s (8 atoms, 1,125 k-points) to 4.2 min (32 atoms, 288 k-points) on 16 vCPUs (AMD EPYC), summing to 13 min.", "r²SCAN relaxation, 3 runs (spin-polarised): from 17 s (8 atoms, 384 k-points, 6 steps) to 4.8 min (32 atoms, 288 k-points, 4 steps) on 16 vCPUs (AMD EPYC), summing to 8.0 min.", "r²SCAN single point (16 atoms, 256 k-points, spin-polarised, light settings): 54 s on 16 vCPUs (AMD EPYC).", "r²SCAN single point with band energies (8 atoms, 1,152 k-points, bands at 370 k-points, spin-polarised): 43 s on 16 vCPUs (AMD EPYC).", "Together these used 6.1 vCPU-hours."]}}